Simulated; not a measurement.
{"formula": "CuFeIrS4", "space_group": "Imma", "property": "magnetic ground state among collinear orders", "method": {"name": "r²SCAN", "program": "dft", "known_error": "On metals of V to Ni other than oxides and halides in our tests, it told rightly whether a magnet has a net moment or is an antiferromagnet in 82 of 96, made strong magnets' net moments 14% too large on average, and gave moments to 13 of 22 that have no magnetic order. Its competing phases and elements may have used any of our builds. Put on one zero, their energies agreed within 0.13 meV per atom in nine of ten, but about one magnetic run in fifty ended in another state."}, "notes": ["The moments are spins alone, and a site's is that within a sphere whose radius is about 0.4 of its atom's shortest bond.", "A label such as S2 counts that element's sites, in the structure's order.", "The values with spin–orbit coupling rest on a further run, with no atom moved and the spins started along c. All the others leave it out.", "Plain r²SCAN's moments in the antiferromagnetic metals that we tested were about right where the measured ones are large, but 1 to 2 μB too high where those are about 2 μB or less. Plain r²SCAN also gives moments, small or large, to many metals that have no magnetic order.", "Without a U, r²SCAN can turn an insulating sulfide or selenide with moments into a metal, as r²SCAN did GaV₄S₈ in our tests, though most such metals had no gap in HSE06 either."], "caution": "Some of these results are doubtful; see the notes after them.", "structure": {"cell": {"a": 6.739, "b": 7.034, "c": 9.733}, "sites": [["Cu", "4e", 0, 0.25, 0.6297], ["Fe", "4c", 0.25, 0.25, 0.25], ["Ir", "4a", 0, 0, 0], ["S", "8h", 0, 0.0207, 0.2422], ["S", "8i", 0.2331, 0.25, 0.0114]], "relaxed_in": "r²SCAN", "starting_structure": "a calculated one, made by putting other elements into a structure from the Materials Project or the Crystallography Open Database and relaxing it with the learned potential PET-OMat"}, "values": {"magnetic_order": "antiferromagnetic", "kind_of_order_is_decided_in_this_method": true, "net_moment_μB_per_formula_unit": 0.0, "site_moments_μB": {"Fe": [1.98, -1.98], "S2": [0.03, -0.03]}, "with_spin_orbit": {"sizes_of_spin_moments_μB": {"Fe": 1.98}}, "without_it_on_the_same_k_points": {"sizes_of_spin_moments_μB": {"Fe": 1.98}}, "list_of_orders": [{"order": "the ground state's order (spins opposed in none of the Fe–Fe pairs at 3.37 Å, all at 6.00 Å and none at 7.03 Å)", "energy_meV_per_magnetic_atom": -6.0}, {"order": "spins opposed in none of the Fe–Fe pairs at 3.37 Å, half at 6.00 Å and all at 7.03 Å", "energy_meV_per_magnetic_atom": -1.8}, {"order": "parallel spins", "energy_meV_per_magnetic_atom": 0}, {"order": "spins opposed in all of the Fe–Fe pairs at 3.37 Å, all at 6.00 Å and none at 7.03 Å", "energy_meV_per_magnetic_atom": 7.7}]}, "ground_state": {"method": "r²SCAN", "program": "dft", "energy_above_hull_meV_per_atom": 57}, "notes_on_the_results": {"notes": ["By their coarse meshes of k-points, the list's energies can be several meV off.", "Spins are parallel out to 3.37 Å, and opposed in all of the Fe–Fe pairs at 6.00 Å and in none at 6.74 Å. The spins form alternating (001) layers, 4.9 Å apart.", "This is the lowest state found from 15 collinear starts. The list's distances and energies, per Fe, are from rougher runs with fewer k-points, on the structure relaxed from parallel spins. With the full k-points, and relaxed only where that promised a gain, this state lies 5.4 meV per Fe below parallel spins. Relaxing this order promised next to no gain, so its structure is the one to which the parallel start relaxed. The list leaves out further states, from +12.4 up."]}}